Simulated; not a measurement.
{"material": "amorphous SiO₂/largely crystalline HfO₂ with an oxide layer of 75% Y and 25% B", "family": "dipole layers between amorphous silica and largely crystalline hafnia", "design": {"dopant": "Y", "codopant": "B", "share": 25}, "added_cations_1e14_per_cm2": {"B": 1.81, "Y": 5.44}, "method": "Learned potentials made this structure. NEP89 quenched the two films, and PET-MAD relaxed them, and then, with every mass set to 25 u, melted the middle of the stack at 5000 K, held it at 3200 K for 4.5 ps, cooled it to 1400 K in 9 ps and then to 100 K, and relaxed it. r²SCAN at 500 eV (PAW, Γ point, dipole correction) then relaxed it for up to 12 steps, towards 0.12 eV/Å. Atoms tagged 0 stayed where the potentials put them, and those tagged 2 moved as one body. The undoped stacks' and crystalline oxides' values were calculated beforehand in the DFT code, with the same PAW files. A threshold shift is the vacuum step of a blank, which is the same stack with a layer of HfO₂, less this stack's.", "check_against_measurements": "This method missed its check: for six elements, differences between mean shifts were 0.32 V off, where 0.25 was allowed and predicting no change gives 0.44. That supports a large change's direction, and not its size. The other quantities are unchecked. No measured shift was compared for B. Measured with Y alone, in other stacks: −0.14 V for 0.1 nm of its oxide, and −0.22 V for 0.7 nm (Zheng et al., IEEE Transactions on Electron Devices, 2022).", "limits": "There is no silicon channel, gate metal or fixed charge, and the layer was put at the interface by hand. The potentials have no explicit long-range electrostatics. PET-MAD's energies favour large dipoles more than r²SCAN's do, so it probably exaggerates differences between layers. The slab's free faces can set its gap. The melt's height is fixed by an assumed volume for each oxide, which the added thickness mostly repeats.", "note": "This is one small glass. Its step scatters from glass to glass by 0.6 to 1.2 V, depending on the layer, so only the mean of many is a prediction. A state's shares are as the DFT code divides it among the atoms, and another division would give other shares.", "zero_of_the_shifts": "The blank only adds HfO₂ to HfO₂, which should shift nothing, yet its vacuum step lies 0.26 ± 0.05 V from that of the stack with no layer, for an unknown cause. So the zero of these shifts is unsure by about that much, and those from the blank were mostly more negative than the measured ones.", "threshold_shift_of_all_cells_V": {"mean": -0.289, "standard_error": 0.069, "cells": 127, "mean_from_the_stack_with_no_layer": -0.021}, "r2SCAN": {"vacuum_step_hafnia_less_silica_eV": 0.362, "slab_gap_eV": 3.546, "highest_filled_state_shares": {"O": 0.96, "Si": 0.0, "Hf": 0.04, "Y": 0.0, "B": 0.0}, "lowest_empty_state_shares": {"O": 0.6, "Si": 0.16, "Hf": 0.0, "Y": 0.24, "B": 0.0}, "threshold_shift_V": -1.785, "largest_force_left_eV_per_angstrom": 2.185, "dopants": {"B": {"effective_coordination_number": 2.99, "oxygen_bond_angstrom": 1.382, "share_of_its_oxygens_on_Si": 0.33, "share_of_its_oxygens_on_Hf": 0.5}, "Y": {"effective_coordination_number": 4.96, "oxygen_bond_angstrom": 2.234, "share_of_its_oxygens_on_Si": 0.44, "share_of_its_oxygens_on_Hf": 0.68}}, "Si_O_Si_bridges": 42, "oxygens_on_one_Si": 12, "O_O_bonds": 0}, "structure_from_the_learned_potentials": {"cell_angstrom": [10.5, 10.5, 29.0], "elements": "O O Si O O O O O O Si Si O Si Si Si O O O Si O O O Si O O O Si Si O O Si O O O Si O Si O O Si O O O O O Si O Si O Si Si O O Si Si Si O O O O O Si O O O O Si Si O O O O Hf Hf O Hf O O Hf O Hf O O Hf Hf O Hf O Hf O O O O O O Hf O O O O O Hf O Hf O O Hf Hf O O Hf O O O O O O O O O Hf O O O O Hf O O Hf Hf Hf O O Hf O Hf Hf O O O O O Hf O O Y Y Y Y O Y O B O O O O O B O Y O O O", "tags": "10000100011111010100010000011110100100011101110110011100100100010010101011121212111122212122221111112211112121212221212212112212111122222222112211111111111111111111", "positions_angstrom": [[5.354, 4.272, 10.212], [2.27, 1.735, 8.361], [4.449, 5.534, 6.163], [8.019, 7.15, 5.171], [8.524, 3.012, 6.395], [10.061, 5.519, 10.306], [5.318, 6.712, 5.423], [0.569, 9.319, 8.611], [6.514, 10.289, 7.661], [2.722, 0.672, 9.569], [1.969, 8.878, 11.299], [5.68, 8.879, 9.603], [9.602, 1.998, 12.244], [3.765, 0.188, 14.449], [6.81, 8.898, 8.479], [5.37, 0.182, 14.728], [5.598, 1.404, 5.798], [8.323, 9.056, 9.107], [6.651, 0.181, 6.063], [6.735, 7.722, 7.369], [9.37, 0.597, 7.814], [5.555, 1.895, 12.292], [8.494, 4.187, 7.508], [1.124, 5.967, 8.286], [9.398, 8.479, 6.862], [2.342, 7.92, 7.14], [1.857, 1.486, 6.773], [9.505, 3.993, 10.168], [3.981, 1.32, 10.374], [1.564, 4.946, 13.193], [0.083, 9.97, 13.473], [7.057, 4.287, 8.208], [3.897, 5.439, 12.217], [2.818, 5.676, 6.069], [5.484, 4.293, 8.553], [9.197, 2.888, 13.564], [4.62, 2.615, 6.296], [8.17, 0.663, 5.626], [8.886, 5.684, 7.092], [5.18, 8.339, 11.069], [3.41, 0.511, 12.908], [3.564, 8.519, 11.314], [1.88, 10.378, 6.541], [5.967, 9.129, 12.191], [10.323, 2.914, 11.095], [1.037, 6.082, 9.916], [4.791, 5.529, 7.759], [2.578, 4.545, 12.008], [5.664, 6.782, 10.957], [1.972, 9.331, 7.775], [1.638, 6.504, 6.82], [7.998, 3.855, 10.676], [0.157, 0.871, 12.665], [5.408, 5.35, 11.629], [9.27, 1.555, 6.491], [6.573, 7.714, 5.749], [1.321, 7.581, 10.49], [0.367, 1.914, 6.214], [4.869, 4.063, 5.564], [0.404, 10.274, 15.044], [4.868, 2.918, 7.897], [9.285, 6.987, 6.209], [3.149, 9.836, 8.767], [6.219, 4.972, 12.95], [9.59, 3.572, 8.536], [6.321, 9.27, 5.276], [3.98, 1.708, 11.985], [9.541, 9.507, 8.118], [1.78, 10.424, 10.686], [3.066, 2.214, 5.976], [2.041, 4.963, 10.539], [0.346, 6.641, 5.818], [4.417, 4.168, 19.657], [8.792, 4.357, 19.699], [1.763, 1.394, 17.85], [3.175, 0.746, 22.292], [6.642, 0.467, 20.105], [8.425, 9.838, 21.813], [4.826, 10.197, 19.385], [6.674, 7.433, 23.826], [6.483, 2.219, 17.338], [4.92, 2.583, 18.553], [5.644, 0.28, 17.56], [8.939, 10.012, 16.007], [10.174, 5.994, 22.303], [3.171, 4.62, 23.777], [8.428, 3.329, 23.4], [8.307, 6.37, 17.406], [4.926, 8.581, 23.397], [8.364, 0.541, 17.676], [1.426, 7.11, 22.011], [4.923, 1.865, 22.006], [4.925, 7.112, 22.008], [3.173, 9.87, 23.76], [8.382, 3.525, 15.687], [8.444, 10.272, 19.544], [3.125, 4.929, 15.036], [7.23, 9.096, 15.766], [8.116, 1.275, 15.017], [8.397, 8.316, 19.204], [10.173, 7.432, 23.826], [3.175, 5.993, 22.303], [3.157, 0.563, 20.154], [1.419, 1.687, 19.722], [7.633, 3.246, 18.593], [10.183, 0.587, 20.128], [6.674, 5.996, 22.3], [5.247, 9.19, 16.263], [10.179, 2.18, 23.82], [10.276, 4.98, 18.036], [8.425, 8.584, 23.398], [2.793, 4.716, 18.025], [8.43, 4.588, 21.82], [1.429, 1.864, 22.001], [1.42, 9.836, 21.813], [5.219, 7.158, 16.39], [6.677, 9.876, 23.769], [0.025, 3.293, 19.875], [4.93, 9.837, 21.814], [10.18, 4.622, 23.777], [9.927, 7.229, 18.314], [3.175, 2.176, 23.826], [2.654, 3.264, 20.021], [0.86, 5.819, 15.245], [4.92, 4.586, 21.821], [4.924, 3.329, 23.401], [7.136, 5.729, 20.128], [6.675, 4.623, 23.771], [1.396, 4.98, 19.557], [6.743, 6.845, 18.565], [10.144, 4.502, 16.124], [3.21, 5.88, 20.219], [8.423, 7.113, 22.009], [10.177, 0.745, 22.293], [6.675, 2.183, 23.822], [1.425, 8.58, 23.398], [6.675, 0.747, 22.294], [3.177, 7.43, 23.829], [10.174, 9.874, 23.768], [8.426, 1.864, 22.006], [1.399, 6.995, 18.572], [3.59, 9.234, 17.783], [1.428, 3.329, 23.399], [1.425, 4.585, 21.818], [5.458, 8.286, 19.157], [5.31, 5.225, 14.989], [7.076, 10.475, 13.323], [1.844, 10.086, 16.679], [3.543, 6.957, 18.176], [10.237, 8.911, 17.194], [2.982, 3.044, 16.593], [5.432, 3.352, 16.04], [1.873, 5.249, 14.517], [10.064, 6.021, 20.185], [9.045, 9.475, 13.694], [3.011, 1.179, 15.451], [5.249, 5.501, 18.404], [3.431, 9.219, 15.1], [8.561, 2.553, 14.744], [1.148, 8.969, 12.714], [6.725, 2.236, 10.541], [8.23, 1.241, 11.731], [3.011, 2.988, 12.106], [0.896, 3.157, 15.964]]}, "structure_after_r2SCAN": {"cell_angstrom": [10.5, 10.5, 29.0], "elements": "O O Si O O O O O O Si Si O Si Si Si O O O Si O O O Si O O O Si Si O O Si O O O Si O Si O O Si O O O O O Si O Si O Si Si O O Si Si Si O O O O O Si O O O O Si Si O O O O Hf Hf O Hf O O Hf O Hf O O Hf Hf O Hf O Hf O O O O O O Hf O O O O O Hf O Hf O O Hf Hf O O Hf O O O O O O O O O Hf O O O O Hf O O Hf Hf Hf O O Hf O Hf Hf O O O O O Hf O O Y Y Y Y O Y O B O O O O O B O Y O O O", "tags": "10000100011111010100010000011110100100011101110110011100100100010010101011121212111122212122221111112211112121212221212212112212111122222222112211111111111111111111", "positions_angstrom": [[5.373, 4.247, 10.196], [2.27, 1.735, 8.361], [4.449, 5.534, 6.163], [8.019, 7.15, 5.171], [8.524, 3.012, 6.395], [10.107, 5.466, 10.327], [5.318, 6.712, 5.423], [0.569, 9.319, 8.611], [6.514, 10.289, 7.661], [2.75, 0.68, 9.569], [2.113, 8.821, 11.247], [5.691, 8.859, 9.59], [9.697, 1.865, 12.168], [4.11, 0.121, 14.33], [6.81, 8.898, 8.479], [5.719, 0.07, 14.562], [5.598, 1.404, 5.798], [8.324, 9.058, 9.106], [6.651, 0.181, 6.063], [6.735, 7.722, 7.369], [9.37, 0.597, 7.814], [5.457, 2.222, 12.3], [8.494, 4.187, 7.508], [1.124, 5.967, 8.286], [9.398, 8.479, 6.862], [2.342, 7.92, 7.14], [1.857, 1.486, 6.773], [9.537, 3.945, 10.168], [3.985, 1.376, 10.356], [1.514, 5.043, 13.105], [0.415, 9.901, 13.444], [7.057, 4.287, 8.208], [3.937, 5.312, 12.192], [2.818, 5.676, 6.069], [5.484, 4.293, 8.553], [9.322, 2.787, 13.462], [4.62, 2.615, 6.296], [8.17, 0.663, 5.626], [8.886, 5.684, 7.092], [5.282, 8.266, 11.052], [3.615, 0.429, 12.817], [3.682, 8.443, 11.265], [1.88, 10.378, 6.541], [6.129, 9.029, 12.144], [10.356, 2.793, 10.994], [1.071, 6.048, 9.916], [4.791, 5.529, 7.759], [2.554, 4.523, 11.997], [5.706, 6.708, 10.915], [1.972, 9.331, 7.775], [1.638, 6.504, 6.82], [8.036, 3.793, 10.673], [0.274, 0.756, 12.573], [5.449, 5.285, 11.609], [9.27, 1.555, 6.491], [6.573, 7.714, 5.749], [1.394, 7.552, 10.453], [0.367, 1.914, 6.214], [4.869, 4.063, 5.564], [0.78, 10.291, 14.973], [4.868, 2.918, 7.897], [9.285, 6.987, 6.209], [3.149, 9.836, 8.767], [6.271, 4.972, 12.929], [9.59, 3.572, 8.536], [6.321, 9.27, 5.276], [3.951, 1.772, 11.973], [9.541, 9.507, 8.118], [1.855, 10.373, 10.681], [3.066, 2.214, 5.976], [2.092, 4.929, 10.498], [0.346, 6.641, 5.818], [5.197, 4.085, 19.496], [9.595, 4.165, 19.555], [2.26, 1.275, 17.717], [3.966, 0.579, 22.147], [7.461, 0.24, 19.977], [9.216, 9.671, 21.668], [5.63, 10.274, 19.137], [7.465, 7.266, 23.681], [7.111, 2.284, 17.023], [6.22, 2.512, 18.893], [6.205, 0.378, 17.29], [9.429, 9.789, 15.946], [10.966, 5.827, 22.158], [3.962, 4.453, 23.632], [9.219, 3.162, 23.254], [8.985, 6.206, 17.134], [5.717, 8.414, 23.252], [9.035, 0.278, 17.603], [2.217, 6.943, 21.866], [5.715, 1.697, 21.861], [5.716, 6.945, 21.863], [3.964, 9.703, 23.615], [8.276, 3.322, 15.506], [9.238, 10.024, 19.46], [3.043, 4.849, 14.929], [7.631, 8.976, 15.595], [8.472, 1.04, 14.935], [9.191, 8.061, 19.082], [10.964, 7.265, 23.681], [3.966, 5.826, 22.158], [3.945, 0.481, 19.978], [2.182, 1.553, 19.622], [8.697, 3.281, 18.021], [10.962, 0.408, 19.984], [7.465, 5.829, 22.155], [5.66, 9.106, 16.142], [10.97, 2.012, 23.675], [10.951, 4.842, 17.95], [9.216, 8.417, 23.253], [3.539, 4.588, 17.845], [9.221, 4.421, 21.675], [2.22, 1.697, 21.856], [2.212, 9.668, 21.668], [5.428, 7.071, 16.047], [7.468, 9.709, 23.624], [0.821, 3.143, 19.767], [5.721, 9.67, 21.669], [10.971, 4.455, 23.632], [10.679, 6.998, 18.111], [3.966, 2.009, 23.681], [3.459, 3.136, 19.803], [0.736, 5.638, 15.244], [5.712, 4.419, 21.676], [5.715, 3.162, 23.256], [7.893, 5.521, 19.948], [7.466, 4.456, 23.626], [2.174, 4.837, 19.42], [7.522, 6.712, 18.436], [9.994, 4.359, 16.21], [3.952, 5.788, 20.073], [9.215, 6.946, 21.864], [10.968, 0.578, 22.148], [7.466, 2.015, 23.677], [2.216, 8.412, 23.252], [7.466, 0.58, 22.149], [3.968, 7.263, 23.684], [10.965, 9.707, 23.623], [9.217, 1.696, 21.861], [2.122, 6.88, 18.383], [4.17, 9.213, 17.661], [2.219, 3.161, 23.254], [2.216, 4.417, 21.673], [6.321, 8.355, 18.585], [5.32, 5.084, 14.926], [7.496, 10.061, 13.375], [2.312, 9.935, 16.584], [4.25, 6.914, 18.066], [10.855, 8.708, 17.011], [2.856, 2.985, 16.344], [5.582, 3.274, 16.078], [1.771, 5.199, 14.47], [10.831, 5.856, 20.051], [9.473, 9.201, 13.705], [3.386, 1.153, 15.304], [5.989, 5.484, 18.214], [3.763, 9.169, 14.995], [8.701, 2.362, 14.613], [1.449, 8.889, 12.716], [6.733, 2.194, 10.668], [8.294, 1.098, 11.742], [2.82, 2.921, 12.135], [0.765, 3.014, 15.89]]}, "run_times": ["melt and quench of 2 cells with the learned potential PET-MAD, 64 runs (164 atoms): 1,966 to 5,581 s each on 4 vCPUs (AMD EPYC, Intel Xeon).", "r²SCAN relaxation, 127 runs (164 atoms): 121 to 955 s each on 16 vCPUs (AMD EPYC, Intel Xeon).", "HSE06 single point, 4 runs (164 atoms): 541 to 671 s each on 16 vCPUs (AMD EPYC)."]}